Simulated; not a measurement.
{"formula": "Hf2VMn3", "space_group": "R-3m", "property": "magnetic ground state among collinear orders", "method": {"name": "r²SCAN", "program": "dft", "known_error": "On metals of V to Ni other than oxides and halides in our tests, it told rightly whether a magnet has a net moment or is an antiferromagnet in 82 of 96, made strong magnets' net moments 14% too large on average, and gave moments to 13 of 22 that have no magnetic order. Its competing phases and elements may have used any of our builds. Put on one zero, their energies agreed within 0.13 meV per atom in nine of ten, but about one magnetic run in fifty ended in another state."}, "notes": ["The moments are spins alone, and a site's is that within a sphere whose radius is about 0.4 of its atom's shortest bond.", "The values with spin–orbit coupling rest on a further run, with no atom moved and the spins started along c. All the others leave it out.", "Moments that are too large can reverse the polarisation's sign, as they do in iron.", "In our tests r²SCAN made most magnetic metals' net moments too large, a few by over half. A weak moment can be several times too large, and even a large one may not be real."], "caution": "Some of these results are doubtful; see the notes after them.", "values": {"magnetic_order": "ferrimagnetic", "kind_of_order_is_decided_in_this_method": true, "net_moment_μB_per_formula_unit": 3.76, "magnetisation_T": 0.46, "site_moments_μB": {"Hf": -0.6, "V": -1.82, "Mn": 2.7}, "spin_polarisation_at_fermi_level_percent": -31, "with_spin_orbit": {"sizes_of_spin_moments_μB": {"Hf": 0.6, "V": 1.82, "Mn": 2.71}, "net_spin_moment_μB_per_formula_unit": 3.79}, "without_it_on_the_same_k_points": {"sizes_of_spin_moments_μB": {"Hf": 0.61, "V": 1.83, "Mn": 2.72}, "net_spin_moment_μB_per_formula_unit": 3.77}, "list_of_orders": [{"order": "the ground state's order (spins opposed in all of the Mn–V pairs at 2.50 Å, none of the Mn–Mn pairs at 2.62 Å and none at 4.27 Å)", "energy_meV_per_magnetic_atom": 0}, {"order": "spins opposed in 5/6 of the Mn–V pairs at 2.50 Å, 1/3 of the Mn–Mn pairs at 2.62 Å and 1/3 at 4.27 Å", "energy_meV_per_magnetic_atom": 83}, {"order": "spins opposed in 2/3 of the Mn–V pairs at 2.50 Å, 2/3 of the Mn–Mn pairs at 2.62 Å and 2/3 at 4.27 Å (0.7 μB on V)", "energy_meV_per_magnetic_atom": 116}]}, "structure": {"cell": {"a": 5.231, "c": 11.986}, "sites": [["Hf", "6c", 0, 0, 0.3755], ["V", "3a", 0, 0, 0], ["Mn", "9d", 0.5, 0, 0.5]], "relaxed_in": "r²SCAN", "starting_structure": "a calculated one from the Alexandria database"}, "ground_state": {"method": "r²SCAN", "program": "dft", "energy_above_hull_meV_per_atom": 1}, "notes_on_the_results": {"notes": ["By their coarse meshes of k-points, the list's energies can be several meV off.", "The polarisation is averaged over about 0.1 eV, and is negative since it favours the minority spin.", "Spins are opposed in all of the Mn–V pairs at 2.50 Å and in none of the Mn–Mn pairs at 2.62 Å.", "This is the lowest state found from 16 collinear starts. The list's distances and energies, per V or Mn atom, are from rougher runs with fewer k-points, on the structure relaxed from parallel spins. Some spins of a parallel start turned over by themselves, so there is no relaxed parallel state to compare with. The list leaves out further states, from +119 up."]}}